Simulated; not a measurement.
{"formula": "Ba2CdTe3", "space_group": "Pnma", "property": "refractive index and optical absorption", "method": {"name": "r²SCAN+rVV10 by independent particles, moved to HSE06's gap, without excitons, local fields, phonons or spin–orbit coupling", "program": "dft", "known_error": "In our tests on 54 crystals with direct gaps over 1.2 eV, it missed the refractive index measured below the gap by 3% on average, while Abbe numbers were about a quarter too high, and absorption near the edge was often only half the measured."}, "notes": ["If p, d or f levels of Te form a band edge, spin–orbit coupling mixes them, which can brighten a weak or forbidden transition, though not one that parity forbids, and can shrink the spread between polarisations.", "The onsets share the error of HSE06's gap. In our tests on 150 semiconductors to which it gave 1 to 4 eV, HSE06 missed the measured gap by 0.3 eV on average, and was up to about 1 eV too narrow in ionic ones.", "The remaining notes are on the crystal's structure and ground state.", "The gap in r²SCAN+rVV10 is typically 20 to 30% too narrow, by our tests.", "With spin–orbit coupling a gap in r²SCAN+rVV10 is usually too narrow, so it needn't be nearer the real one than the gap without."], "caution": "Some of these results are doubtful; see the notes after them.", "structure": {"cell": {"a": 9.846, "b": 4.761, "c": 19.136}, "sites": [["Ba", "4c", 0.0734, 0.25, 0.2133], ["Ba", "4c", 0.2463, 0.25, 0.9616], ["Cd", "4c", 0.1301, 0.25, 0.6357], ["Te", "4c", 0.0115, 0.25, 0.403], ["Te", "4c", 0.1936, 0.25, 0.7794], ["Te", "4c", 0.3872, 0.25, 0.5714]], "relaxed_in": "r²SCAN+rVV10", "starting_structure": "a measured one from the Crystallography Open Database"}, "values": {"refractive_index_at_long_wavelengths": 2.56, "electronic_permittivity": 6.54, "refractive_index_at_589_nm": 2.83, "refractive_index_at_589_nm_by_polarisation": {"along a": 2.84, "along b": 2.83, "along c": 2.83}, "birefringence_at_long_wavelengths": 0.007, "birefringence_at_589_nm": 0.009, "abbe_number": null, "onset_of_direct_absorption_at_1_per_μm_eV": 2.37, "onset_above_band_gap_eV": 0.21, "onset_of_direct_absorption_at_10_per_μm_eV": 2.93, "direct_absorption_at_589_nm_per_μm": 0, "efficiency_of_an_ideal_solar_cell_0.5_μm_thick_by_direct_absorption_percent": 13.5}, "ground_state": {"method": "r²SCAN+rVV10", "program": "dft", "energy_above_hull_meV_per_atom": 0, "magnetic_order": "none"}, "notes_on_the_results": {"notes": ["Every transition is moved up by 0.37 eV, which makes the least direct gap 2.16 eV, as in HSE06. That is also its band gap.", "The transition across r²SCAN+rVV10's least direct gap, at Γ, is forbidden or nearly so: its Kane energy 2|p|²/m is under 0.01 eV. The first transition at that point whose mean Kane energy is 1 eV or more lies 0.13 eV higher.", "Some polarisation reaches 1 per μm at 2.32 eV, and at 2.48 eV all of them do, a spread of 0.16 eV. By axis, it is first reached at 2.35 eV along a, 2.48 eV along b and 2.32 eV along c.", "Up to 9 eV, the mean ε₂, smoothed by 0.1 eV, has a peak of 12 at 5.1 eV.", "The mean index rises by 0.2927 from 656 to 486 nm, for an Abbe number of 6.3, which doesn't count, since the crystal absorbs at or near those wavelengths.", "Sunlight (AM1.5G) offers 11.3 mA/cm² above the band gap of 2.16 eV, of which a film 500 nm thick on a mirror, with no reflection at its front, absorbs 7.9. With only the radiative loss of a perfect absorber with that gap, a film's efficiency would be 13.5%.", "Spin–orbit coupling, which is left out, narrows the least direct gap by 0.26 eV, and may move the onsets by as much. The absorption at 589 nm could then be much stronger.", "The remaining notes are on the crystal's structure and ground state.", "The ground state's band edges weren't searched for again with spin–orbit coupling, so its gap with that may be too wide."]}, "run_times": {"this_property": ["HSE06 single point with band energies (24 atoms, 8 k-points, bands at 3 k-points): 56 s on 32 vCPUs (AMD EPYC).", "r²SCAN+rVV10 single point with independent-particle optics (24 atoms, 20 k-points, 10-point k-mesh for the optics, 367 bands, k·p interpolation between the k-points): 4.8 min on 4 vCPUs (Intel Xeon 6975P-C).", "r²SCAN+rVV10 single point with independent-particle optics (24 atoms, 20 k-points, 1 k-point for the optics, 90 empty bands): 95 s on 4 vCPUs (Intel Xeon 6975P-C).", "Together these used 55 vCPU-minutes."]}}